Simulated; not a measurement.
{"formula": "CdS", "space_group": "P6_3mc", "property": "point defect", "of": {"defect": "Ag on Cd's site"}, "method": {"name": "HSE06 supercell at one k-point, with the atoms relaxed from where r²SCAN+rVV10 left them after a search in PBEsol, and corrected for its size, with r²SCAN+rVV10's changes of energy in a larger supercell of 96 atoms", "program": "VASP 6.6.1, with our DFT code for the band gap and the permittivities, and pydefect 0.10.1 for the correction", "known_error": "Only two deep acceptors' levels were checked, which were 0.06 and 0.13 eV deeper than measured; it binds localised holes less deeply than our study in r²SCAN, by up to 2 eV in the widest gaps; those tests had no larger supercell and no relaxation in the hybrid."}, "notes": ["Charges from +3 to −3 were calculated, in a supercell of 48 atoms whose images lie 10.7 Å apart. There, at one mean-value k-point, away from Γ, VASP relaxed 29 defect structures with PBEsol, and then, with r²SCAN+rVV10, the best at each charge that the defect held. A relaxation stops, often at its first step in the second functional, once it is predicted to gain under 4 meV more in the first or 8 meV in the second, and that gain is counted. One that runs out of steps may have up to 50 meV left. The size correction (after Kumagai and Oba) uses a static permittivity of 8.5 to 9.1 by axis.", "Where Ag has a partly filled d or f shell, its levels are less sure, since its starting structures and spins are r²SCAN's, and a hybrid too can misplace such a shell.", "Only the nearest neighbours are listed, so longer bonds may be left out.", "The remaining notes are on the crystal's structure and ground state.", "The gap in r²SCAN+rVV10 is typically 20 to 30% too narrow, by our tests."], "caution": "Some of these results are doubtful; see the notes after them.", "structure": {"cell": {"a": 4.145, "c": 6.733}, "sites": [["Cd", "2b", "1/3", "2/3", 0], ["S", "2b", "1/3", "2/3", 0.377]], "relaxed_in": "r²SCAN+rVV10", "starting_structure": "a measured one from the Crystallography Open Database"}, "values": {"host_band_gap_eV": 2.23, "stable_charges": null, "transition_levels": [{"charges": "+1/0", "above_valence_band_eV": null, "below_conduction_band_eV": null}, {"charges": "0/-1", "above_valence_band_eV": null, "below_conduction_band_eV": null}]}, "ground_state": {"method": "r²SCAN+rVV10", "program": "our DFT code", "energy_above_hull_meV_per_atom": 0, "magnetic_order": "none"}, "notes_on_the_results": {"notes": ["VASP then relaxed the perfect cell and six of the defect's structures in HSE06, on the same lattice but without dispersion forces. The perfect cell's atoms hardly moved. The valence-band top is the perfect cell's highest level, moved by r²SCAN's step from its k-point to the true top, and the gap of 2.2 eV is HSE06's by our DFT code.", "With r²SCAN+rVV10, VASP also relaxed the states that are stable or nearly so in a larger supercell, of 96 atoms whose images lie 13.5 Å apart, and corrected them likewise. That changed their energies by −0.01 eV at 0 and +0.01 eV at −1. HSE06 wasn't run in that cell, and its energies at those charges are given the same changes.", "As the Fermi level rises through the gap, the defect's charge seems to go from +1 to 0, then −1. (+1/0) isn't settled: at a charge of 0, the study in r²SCAN, with self-interaction taken out, traps its hole, and the hybrid binds it less than that study does, and by under 0.6 eV if at all, starting from a structure from that study. The charge of +1 may not be stable at all, since the state at a charge of 0 may lie lower. (0/−1) isn't settled: at a charge of 0, the study in r²SCAN, with self-interaction taken out, traps its hole, and the hybrid binds it less than that study does, and by under 0.6 eV if at all, starting from a structure from that study. Whatever that state's energy, the charges +1 and −1 cross 0.40 eV above the valence-band top and 1.83 eV below the conduction-band bottom, so the acceptor level is at least that deep.", "Counting from the valence-band top, the study from r²SCAN+rVV10's energies, in the same gap, has (0/−1) at 0.91 eV. That study's energy at a charge of 0 isn't plain r²SCAN's, whose self-interaction tends to spread a carrier. The trapped hole's energy is taken from its orbital, as calculated in the same structure without that carrier.", "At a charge of −1, it has 4 S at 2.55 Å, where Cd had 4 S at 2.53 Å. At a charge of +1, it has 4 S at 2.39 to 2.79 Å, where Cd had 4 S at 2.53 Å, and lies 0.8 Å off the site, and 2 S atoms have moved 1.0 to 1.1 Å off their sites.", "At a charge of +3 it can rearrange, but the best such structure that was found misses being stable by 0.65 eV where it comes nearest: it has 3 S at 2.30 to 2.35 Å, where Cd had 4 S at 2.53 Å, and lies 1.2 Å off the site, and one S atom has moved 2.3 Å towards the defect's site.", "The defect's own relaxation in HSE06 gained 0.01 eV at +3, 0.02 eV at +2, 0.01 eV at +1 and 0.01 eV at −1. With self-interaction taken out, the study in r²SCAN traps a hole 0.91 eV from the valence-band top, at a charge of 0. Methods can differ by half an eV or more on such a carrier, even on one structure.", "These further numbers aren't settled. A state at a charge of 0 isn't counted, since a carrier is bound less than in r²SCAN with its self-interaction taken out. If it is counted, then by HSE06's own states, at +3, +2, +1, 0 and −1, (+1/0) lies 0.20 eV above the valence-band top, and (0/−1) lies 0.60 eV above the valence-band top.", "No starting structure put a second hole into the first one's distortion, so a state with two may lie lower than any here, which would deepen its level or add one."]}, "run_times": {"this_property": ["Our DFT code, r²SCAN single point, 2 runs (4 atoms): 6 s (144 k-points) and 8 s (486 k-points) on 4 vCPUs (AMD EPYC).", "Our DFT code, r²SCAN single point with band energies, 3 runs (4 atoms): from 5 s (144 k-points, bands at 3 k-points) to 6 s (245 k-points, bands at 4 k-points) on 4 vCPUs (AMD EPYC), summing to 17 s.", "Our DFT code, HSE06 single point (4 atoms, 144 k-points): 10 s on 16 vCPUs (AMD EPYC).", "Our DFT code, r²SCAN DFPT Γ-point phonons, permittivity and Born charges with their ground state (4 atoms, 196 k-points, 600-point k-mesh for the density and further k-points of its own for the field's response): 61 s on 4 vCPUs (AMD EPYC).", "pydefect, finite-size charge corrections, 43 runs: 2 to 4 s each on 4 vCPUs (Intel Xeon), summing to 90 s.", "Its runs, timed or not, include those on the perfect crystal, and the semilocal search for the defect's structures."]}}